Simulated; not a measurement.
{"formula": "V2SeS3", "space_group": "Pm", "property": "plasma frequency and Fermi velocity", "method": {"name": "r²SCAN+rVV10", "program": "The DFT code and BoltzTraP2 26.3.1", "known_error": "In our tests on 28 metals, its plasma frequencies missed the measured ones by 13% in the median and were mostly too high, most of all in the magnets Fe and FeSn, at 1.7 and 2.6 times the measured."}, "notes": ["BoltzTraP2 interpolated the bands from 1281 irreducible k-points. The sums over the Fermi surface are at 300 K, without spin–orbit coupling. The plasma frequency is Drude's, unscreened. All electrons are taken to have one mean free path λ, which isn't calculated. Correlations that make electrons heavier are left out.", "These are the figures of the magnetic order that is given, and can change much with that order.", "The remaining notes are on the crystal's structure and ground state.", "Without a U, r²SCAN+rVV10 can turn an insulating sulfide or selenide with moments into a metal, as r²SCAN did GaV₄S₈ in our tests, though most such metals had no gap in HSE06 either.", "r²SCAN+rVV10 can give a metal moments that are too large, or that the real one lacks, and can choose the wrong order."], "caution": "Some of these results are doubtful; see the notes after them.", "structure": {"cell": {"a": 5.782, "b": 3.266, "c": 5.821, "beta": 89.82}, "sites": [["V", "1a", 0, 0, 0], ["V", "1b", 0.459, 0.5, -0.0043], ["Se", "1a", 0.6515, 0, 0.7318], ["S", "1a", 0.315, 0, 0.2455], ["S", "1b", 0.1487, 0.5, 0.7452], ["S", "1b", 0.8107, 0.5, 0.2216]], "relaxed_in": "r²SCAN+rVV10", "starting_structure": "a calculated one from the Open Quantum Materials Database"}, "values": {"plasma_frequency_eV": 1.16, "rms_fermi_velocity_1e5_m_per_s": 2.12, "resistivity_times_mean_free_path_1e-16_ohm_m2": 101, "lowest_plasma_frequency_eV": 0.48, "highest_plasma_frequency_eV": 1.56, "resistivity_times_mean_free_path_along_best_axis_1e-16_ohm_m2": 70.1, "resistivity_times_mean_free_path_along_worst_axis_1e-16_ohm_m2": 298, "spin_polarisation_of_current_percent": -31}, "ground_state": {"method": "r²SCAN+rVV10", "program": "dft", "energy_above_hull_meV_per_atom": 52, "magnetic_order": "ferromagnetic", "kind_of_order_is_decided_in_this_method": false}, "notes_on_the_results": {"notes": ["The plasma frequency is 1.56 eV along b, 1.18 at 3° from a and 0.48 at 3° from the normal to the ab plane, with a root mean square of 1.16.", "The resistivity times λ is 70.1 × 10⁻¹⁶ Ω m² along b, 81.8 at 7° from a and 298 at 7° from the normal to the ab plane, with a harmonic mean of 101.", "The mean plasma frequency is 0.68 eV for the majority spin and 0.94 eV for the minority spin, which add in squares. In these sums the two spins have 0.19 and 0.02 states per eV and atom, with root-mean-square velocities of 1.32 and 5.13 × 10⁵ m/s. With one relaxation time, the current's spin polarisation is 31%, in favour of the minority spin.", "In this method it has few carriers, whose number rests on a slight overlap of the bands, so these figures are only rough.", "The remaining notes are on the crystal's structure and ground state.", "The magnetic order is undecided, since the lowest states are too close to rank with confidence."]}, "run_times": {"this_property": ["r²SCAN+rVV10 single point with band energies, 6 runs (6 atoms, 792 k-points, spin-polarised): from 20 s to 25 s (both of those: bands at 320 k-points) on 16 vCPUs (AMD EPYC), summing to 2.3 min.", "BoltzTraP2, band interpolation and Boltzmann transport, 3 runs (6 atoms, 9 bands): from 5 s (186 irreducible k-points) to 11 s (1,281 irreducible k-points) on 4 vCPUs (AMD EPYC), summing to 22 s.", "Together these used 39 vCPU-minutes."]}}